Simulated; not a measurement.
{"formula": "Sr2Ag4Zn3Al", "space_group": "P-4m2", "property": "electric field gradients and quadrupole couplings", "method": {"name": "r²SCAN", "program": "dft", "known_error": "In our tests on 74 crystals, 83 quadrupole couplings of various elements lay typically 10% from the measured ones, and within 25% four times in five, though small ones can be far off."}, "notes": ["The gradients are for atoms at rest. Vzz is the tensor's principal value of largest size. A coupling is the size of eQVzz/h, for the isotope's tabulated quadrupole moment Q (Stone, IAEA, INDC(NDS)-0833, 2021). A site's number counts its element's sites in the structure's order."], "values": {"sites": {"Sr": {"Vzz_1e21_V_per_m2": 1.27, "asymmetry": 0.35, "isotope": "87Sr", "quadrupole_coupling_size_MHz": 9.33, "highest_NQR_line_MHz": 1.54}, "Ag1": {"Vzz_1e21_V_per_m2": 5.71, "asymmetry": 0.0}, "Ag2": {"Vzz_1e21_V_per_m2": 4.46, "asymmetry": 0.0}, "Ag3": {"Vzz_1e21_V_per_m2": 3.37, "asymmetry": 0.25}, "Zn1": {"Vzz_1e21_V_per_m2": 1.89, "asymmetry": 0.0, "isotope": "67Zn", "quadrupole_coupling_size_MHz": 5.57, "highest_NQR_line_MHz": 1.67}, "Zn2": {"Vzz_1e21_V_per_m2": -2.31, "asymmetry": 0.23, "isotope": "67Zn", "quadrupole_coupling_size_MHz": 6.81, "highest_NQR_line_MHz": 2.02}, "Al": {"Vzz_1e21_V_per_m2": -1.09, "asymmetry": 0.0, "Vzz_axis": "along c", "isotope": "27Al", "quadrupole_coupling_size_MHz": 3.85, "highest_NQR_line_MHz": 1.15}}}, "structure": {"cell": {"a": 4.494, "c": 10.772}, "sites": [["Sr", "2g", 0, 0.5, 0.2479], ["Ag", "1a", 0, 0, 0], ["Ag", "1b", 0.5, 0.5, 0], ["Ag", "2g", 0, 0.5, 0.63], ["Zn", "1c", 0.5, 0.5, 0.5], ["Zn", "2g", 0, 0.5, 0.8725], ["Al", "1d", 0, 0, 0.5]], "relaxed_in": "r²SCAN", "starting_structure": "a calculated one from the Alexandria database"}, "ground_state": {"method": "r²SCAN", "program": "dft", "energy_above_hull_meV_per_atom": 56, "magnetic_order": "none"}, "notes_on_the_results": {"notes": ["By Löwdin's projections, Al's p orbital along the axis of Vzz holds 0.96 electrons, and the two across it 0.92 each on average. These counts move charge from anions to cations, so they compare only between sites with like neighbours, and to about 0.03 electron. In our tests an imbalance of under 0.2 electron followed the gradient poorly.", "At Sr, Ag1, Ag2, Ag3, Zn1 and Zn2, a coarser mesh of k-points may change the gradient by up to a quarter, or by 0.04 × 10²¹ V/m² where it is small."]}, "run_times": {"this_property": ["r²SCAN single point with electric field gradients (10 atoms, 1,800 k-points): 34 s on 16 vCPUs (Intel Xeon).", "r²SCAN single point with electric field gradients (10 atoms, 800 k-points): 60 s on 4 vCPUs (Intel Xeon).", "r²SCAN single point (10 atoms, 384 k-points): 56 s on 4 vCPUs (Intel Xeon).", "Together these used 17 vCPU-minutes."]}}